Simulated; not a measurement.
{"series": "exchange with a surface group, as the crystal changes (reaction: AsH₂C(CH₃)₃(g) + Cl* → AsHC(CH₃)₃* + HCl(g); face: (001)-2×4 with mixed dimers; cover of the other sites: none; other atom's group: H)", "what_changes": "the crystal", "about": "These values are gathered from the members' own records, and the series may have further members that aren't given here. A pair of members is compared in the methods that have both. The methods disagree on it if two put it in opposite orders, each by more than any stated margin, and it's otherwise too close to tell if one is within that margin. Signs are counted likewise. A percentage is null where the mean size is within the margin. Agreement between methods doesn't show that they're right.", "quantities": [{"quantity": "the barrier from the lowest earlier minimum on the surface to the saddle, in eV", "methods_and_checks": ["Plane-wave PAW DFT on slabs in VASP 6.6.1, with no zero-point terms. A learned potential proposed the structures, r²SCAN+rVV10 converged them, and any other method is a single point on those. This sort of step hasn't been checked against measurements. Where 17 of our saddles' energies from the gas were set against experiments, mostly for small molecules on silicon and metals, r²SCAN+rVV10 was off by 0.38 eV on average (70% of their mean size), and too low in 16. On the same structures the error was 0.30 eV (55%) in rev-vdW-DF2, 0.28 eV (51%) in RPBE. These checks, and any counts of repeated searches, are from calculations in our DFT code, another code. On our DFT code's structures for 81 cases, VASP's barriers and energies differed from that code's by a mean 0.016 eV in r²SCAN+rVV10 (1.4% of their mean size), by 0.009 eV or less in HSE06-D3(BJ) and RPBE (under 1%), and by 0.031 eV in rev-vdW-DF2 (3%). In the 38 quickest of 64 cases that were repeated whole, r²SCAN+rVV10's values differed by a median 0.013 eV (1%). But three of those searches ended with another path or site, and had values up to fourfold, or 1.5 eV, apart. RPBE has no dispersion term, so can put a state that dispersion binds, as it does a large adsorbed molecule, far too high. The methods' agreement is therefore also counted without it."], "members": [{"member": "GaP, at a surface Ga atom", "note": "Its own record lists a doubt. It counts from the gas bound at another site.", "r²SCAN+rVV10": 1.12, "HSE06-D3(BJ)": 1.17, "rev-vdW-DF2": 1.01, "RPBE": 1.04}, {"member": "InP, at a surface In atom", "note": "Its own record lists a doubt. It counts from the gas bound at another site. Its largest rise ends at a product far above its lowest.", "r²SCAN+rVV10": 1.8, "HSE06-D3(BJ)": 1.86, "rev-vdW-DF2": 1.54, "RPBE": 1.59}], "agreement": {"margin": 0.03, "all methods but RPBE": {"on_each_member's_sign": {"agree": 2, "disagree": 0}, "on_each_pair's_order": {"agree": 1, "disagree": 0}}, "all methods": {"on_each_member's_sign": {"agree": 2, "disagree": 0}, "on_each_pair's_order": {"agree": 1, "disagree": 0}}, "HSE06-D3(BJ) against r²SCAN+rVV10": {"on_each_member's_sign": {"agree": 2, "disagree": 0}, "on_each_pair's_order": {"agree": 1, "disagree": 0}, "mean_difference": 0.055, "mean_absolute_difference_as_percent_of_the_mean_size": 3.8, "mean_absolute_difference_in_changes_between_members_as_percent_of_their_mean_size": 1.5}, "rev-vdW-DF2 against r²SCAN+rVV10": {"on_each_member's_sign": {"agree": 2, "disagree": 0}, "on_each_pair's_order": {"agree": 1, "disagree": 0}, "mean_difference": -0.185, "mean_absolute_difference_as_percent_of_the_mean_size": 12.7, "mean_absolute_difference_in_changes_between_members_as_percent_of_their_mean_size": 22.1}, "RPBE against r²SCAN+rVV10": {"on_each_member's_sign": {"agree": 2, "disagree": 0}, "on_each_pair's_order": {"agree": 1, "disagree": 0}, "mean_difference": -0.145, "mean_absolute_difference_as_percent_of_the_mean_size": 9.9, "mean_absolute_difference_in_changes_between_members_as_percent_of_their_mean_size": 19.1}}}, {"quantity": "the largest rise on the whole way from the reactants to the products, any desorption included, in eV", "methods_and_checks": ["Plane-wave PAW DFT on slabs in VASP 6.6.1, with no zero-point terms. A learned potential proposed the structures, r²SCAN+rVV10 converged them, and any other method is a single point on those. This sort of step hasn't been checked against measurements. Where 17 of our saddles' energies from the gas were set against experiments, mostly for small molecules on silicon and metals, r²SCAN+rVV10 was off by 0.38 eV on average (70% of their mean size), and too low in 16. On the same structures the error was 0.30 eV (55%) in rev-vdW-DF2, 0.28 eV (51%) in RPBE. These checks, and any counts of repeated searches, are from calculations in our DFT code, another code. On our DFT code's structures for 81 cases, VASP's barriers and energies differed from that code's by a mean 0.016 eV in r²SCAN+rVV10 (1.4% of their mean size), by 0.009 eV or less in HSE06-D3(BJ) and RPBE (under 1%), and by 0.031 eV in rev-vdW-DF2 (3%). In the 38 quickest of 64 cases that were repeated whole, r²SCAN+rVV10's values differed by a median 0.013 eV (1%). But three of those searches ended with another path or site, and had values up to fourfold, or 1.5 eV, apart. RPBE has no dispersion term, so can put a state that dispersion binds, as it does a large adsorbed molecule, far too high. The methods' agreement is therefore also counted without it."], "members": [{"member": "GaP, at a surface Ga atom", "note": "Its own record lists a doubt. It counts from the gas bound at another site.", "r²SCAN+rVV10": 1.36, "HSE06-D3(BJ)": 1.39, "rev-vdW-DF2": 1.24, "RPBE": 1.16}, {"member": "InP, at a surface In atom", "note": "Its own record lists a doubt. It counts from the gas bound at another site. Its largest rise ends at a product far above its lowest.", "r²SCAN+rVV10": 1.95, "HSE06-D3(BJ)": 1.92, "rev-vdW-DF2": 1.68, "RPBE": 1.61}], "agreement": {"margin": 0.03, "all methods but RPBE": {"on_each_member's_sign": {"agree": 2, "disagree": 0}, "on_each_pair's_order": {"agree": 1, "disagree": 0}}, "all methods": {"on_each_member's_sign": {"agree": 2, "disagree": 0}, "on_each_pair's_order": {"agree": 1, "disagree": 0}}, "HSE06-D3(BJ) against r²SCAN+rVV10": {"on_each_member's_sign": {"agree": 2, "disagree": 0}, "on_each_pair's_order": {"agree": 1, "disagree": 0}, "mean_difference": 0.0, "mean_absolute_difference_as_percent_of_the_mean_size": 1.8, "mean_absolute_difference_in_changes_between_members_as_percent_of_their_mean_size": 10.2}, "rev-vdW-DF2 against r²SCAN+rVV10": {"on_each_member's_sign": {"agree": 2, "disagree": 0}, "on_each_pair's_order": {"agree": 1, "disagree": 0}, "mean_difference": -0.195, "mean_absolute_difference_as_percent_of_the_mean_size": 11.8, "mean_absolute_difference_in_changes_between_members_as_percent_of_their_mean_size": 25.4}, "RPBE against r²SCAN+rVV10": {"on_each_member's_sign": {"agree": 2, "disagree": 0}, "on_each_pair's_order": {"agree": 1, "disagree": 0}, "mean_difference": -0.27, "mean_absolute_difference_as_percent_of_the_mean_size": 16.3, "mean_absolute_difference_in_changes_between_members_as_percent_of_their_mean_size": 23.7}}}, {"quantity": "the saddle's energy from the gas, in eV", "methods_and_checks": ["Plane-wave PAW DFT on slabs in VASP 6.6.1, with no zero-point terms. A learned potential proposed the structures, r²SCAN+rVV10 converged them, and any other method is a single point on those. This sort of step hasn't been checked against measurements. Where 17 of our saddles' energies from the gas were set against experiments, mostly for small molecules on silicon and metals, r²SCAN+rVV10 was off by 0.38 eV on average (70% of their mean size), and too low in 16. On the same structures the error was 0.30 eV (55%) in rev-vdW-DF2, 0.28 eV (51%) in RPBE. These checks, and any counts of repeated searches, are from calculations in our DFT code, another code. On our DFT code's structures for 81 cases, VASP's barriers and energies differed from that code's by a mean 0.016 eV in r²SCAN+rVV10 (1.4% of their mean size), by 0.009 eV or less in HSE06-D3(BJ) and RPBE (under 1%), and by 0.031 eV in rev-vdW-DF2 (3%). In the 38 quickest of 64 cases that were repeated whole, r²SCAN+rVV10's values differed by a median 0.013 eV (1%). But three of those searches ended with another path or site, and had values up to fourfold, or 1.5 eV, apart. RPBE has no dispersion term, so can put a state that dispersion binds, as it does a large adsorbed molecule, far too high. The methods' agreement is therefore also counted without it."], "members": [{"member": "GaP, at a surface Ga atom", "note": "Its own record lists a doubt.", "r²SCAN+rVV10": 0.03, "HSE06-D3(BJ)": -0.1, "rev-vdW-DF2": 0.1, "RPBE": 0.94}, {"member": "InP, at a surface In atom", "note": "Its own record lists a doubt. Its largest rise ends at a product far above its lowest.", "r²SCAN+rVV10": 0.86, "HSE06-D3(BJ)": 0.72, "rev-vdW-DF2": 0.75, "RPBE": 1.61}], "agreement": {"margin": 0.03, "all methods but RPBE": {"on_each_member's_sign": {"agree": 1, "disagree": 1}, "on_each_pair's_order": {"agree": 1, "disagree": 0}}, "all methods": {"on_each_member's_sign": {"agree": 1, "disagree": 1}, "on_each_pair's_order": {"agree": 1, "disagree": 0}}, "HSE06-D3(BJ) against r²SCAN+rVV10": {"on_each_member's_sign": {"agree": 1, "disagree": 0, "too_close_to_tell": 1}, "on_each_pair's_order": {"agree": 1, "disagree": 0}, "mean_difference": -0.135, "mean_absolute_difference_as_percent_of_the_mean_size": 30.3, "mean_absolute_difference_in_changes_between_members_as_percent_of_their_mean_size": 1.2}, "rev-vdW-DF2 against r²SCAN+rVV10": {"on_each_member's_sign": {"agree": 1, "disagree": 0, "too_close_to_tell": 1}, "on_each_pair's_order": {"agree": 1, "disagree": 0}, "mean_difference": -0.02, "mean_absolute_difference_as_percent_of_the_mean_size": 20.2, "mean_absolute_difference_in_changes_between_members_as_percent_of_their_mean_size": 21.7}, "RPBE against r²SCAN+rVV10": {"on_each_member's_sign": {"agree": 1, "disagree": 0, "too_close_to_tell": 1}, "on_each_pair's_order": {"agree": 1, "disagree": 0}, "mean_difference": 0.83, "mean_absolute_difference_as_percent_of_the_mean_size": 186.5, "mean_absolute_difference_in_changes_between_members_as_percent_of_their_mean_size": 19.3}}}, {"quantity": "the adsorption energy, in eV", "methods_and_checks": ["Plane-wave PAW DFT on slabs in VASP 6.6.1, with no zero-point terms. A learned potential proposed the structures, r²SCAN+rVV10 converged them, and any other method is a single point on those. This sort of step hasn't been checked against measurements. Where 17 of our saddles' energies from the gas were set against experiments, mostly for small molecules on silicon and metals, r²SCAN+rVV10 was off by 0.38 eV on average (70% of their mean size), and too low in 16. On the same structures the error was 0.30 eV (55%) in rev-vdW-DF2, 0.28 eV (51%) in RPBE. These checks, and any counts of repeated searches, are from calculations in our DFT code, another code. On our DFT code's structures for 81 cases, VASP's barriers and energies differed from that code's by a mean 0.016 eV in r²SCAN+rVV10 (1.4% of their mean size), by 0.009 eV or less in HSE06-D3(BJ) and RPBE (under 1%), and by 0.031 eV in rev-vdW-DF2 (3%). In the 38 quickest of 64 cases that were repeated whole, r²SCAN+rVV10's values differed by a median 0.013 eV (1%). But three of those searches ended with another path or site, and had values up to fourfold, or 1.5 eV, apart. RPBE has no dispersion term, so can put a state that dispersion binds, as it does a large adsorbed molecule, far too high. The methods' agreement is therefore also counted without it."], "members": [{"member": "GaP, at a surface Ga atom", "note": "Its own record lists a doubt.", "r²SCAN+rVV10": -1.09, "HSE06-D3(BJ)": -1.27, "rev-vdW-DF2": -0.91, "RPBE": -0.1}, {"member": "InP, at a surface In atom", "note": "Its own record lists a doubt. Its largest rise ends at a product far above its lowest.", "r²SCAN+rVV10": -0.94, "HSE06-D3(BJ)": -1.14, "rev-vdW-DF2": -0.79, "RPBE": 0.02}], "agreement": {"margin": 0.03, "all methods but RPBE": {"on_each_member's_sign": {"agree": 2, "disagree": 0}, "on_each_pair's_order": {"agree": 1, "disagree": 0}}, "all methods": {"on_each_member's_sign": {"agree": 1, "disagree": 0, "too_close_to_tell": 1}, "on_each_pair's_order": {"agree": 1, "disagree": 0}}, "HSE06-D3(BJ) against r²SCAN+rVV10": {"on_each_member's_sign": {"agree": 2, "disagree": 0}, "on_each_pair's_order": {"agree": 1, "disagree": 0}, "mean_difference": -0.19, "mean_absolute_difference_as_percent_of_the_mean_size": 18.7, "mean_absolute_difference_in_changes_between_members_as_percent_of_their_mean_size": 13.3}, "rev-vdW-DF2 against r²SCAN+rVV10": {"on_each_member's_sign": {"agree": 2, "disagree": 0}, "on_each_pair's_order": {"agree": 1, "disagree": 0}, "mean_difference": 0.165, "mean_absolute_difference_as_percent_of_the_mean_size": 16.3, "mean_absolute_difference_in_changes_between_members_as_percent_of_their_mean_size": 20.0}, "RPBE against r²SCAN+rVV10": {"on_each_member's_sign": {"agree": 1, "disagree": 0, "too_close_to_tell": 1}, "on_each_pair's_order": {"agree": 1, "disagree": 0}, "mean_difference": 0.975, "mean_absolute_difference_as_percent_of_the_mean_size": 96.1, "mean_absolute_difference_in_changes_between_members_as_percent_of_their_mean_size": 20.0}}}, {"quantity": "the reaction energy, in eV", "methods_and_checks": ["Plane-wave PAW DFT on slabs in VASP 6.6.1, with no zero-point terms. A learned potential proposed the structures, r²SCAN+rVV10 converged them, and any other method is a single point on those. This sort of step hasn't been checked against measurements. Where 17 of our saddles' energies from the gas were set against experiments, mostly for small molecules on silicon and metals, r²SCAN+rVV10 was off by 0.38 eV on average (70% of their mean size), and too low in 16. On the same structures the error was 0.30 eV (55%) in rev-vdW-DF2, 0.28 eV (51%) in RPBE. These checks, and any counts of repeated searches, are from calculations in our DFT code, another code. On our DFT code's structures for 81 cases, VASP's barriers and energies differed from that code's by a mean 0.016 eV in r²SCAN+rVV10 (1.4% of their mean size), by 0.009 eV or less in HSE06-D3(BJ) and RPBE (under 1%), and by 0.031 eV in rev-vdW-DF2 (3%). In the 38 quickest of 64 cases that were repeated whole, r²SCAN+rVV10's values differed by a median 0.013 eV (1%). But three of those searches ended with another path or site, and had values up to fourfold, or 1.5 eV, apart. RPBE has no dispersion term, so can put a state that dispersion binds, as it does a large adsorbed molecule, far too high. The methods' agreement is therefore also counted without it."], "members": [{"member": "GaP, at a surface Ga atom", "note": "Its own record lists a doubt.", "r²SCAN+rVV10": 0.28, "HSE06-D3(BJ)": 0.13, "rev-vdW-DF2": 0.34, "RPBE": 1.06}, {"member": "InP, at a surface In atom", "note": "Its own record lists a doubt. Its largest rise ends at a product far above its lowest.", "r²SCAN+rVV10": 0.43, "HSE06-D3(BJ)": 0.31, "rev-vdW-DF2": 0.39, "RPBE": 0.72}], "agreement": {"margin": 0.03, "all methods but RPBE": {"on_each_member's_sign": {"agree": 2, "disagree": 0}, "on_each_pair's_order": {"agree": 1, "disagree": 0}}, "all methods": {"on_each_member's_sign": {"agree": 2, "disagree": 0}, "on_each_pair's_order": {"agree": 0, "disagree": 1}}, "HSE06-D3(BJ) against r²SCAN+rVV10": {"on_each_member's_sign": {"agree": 2, "disagree": 0}, "on_each_pair's_order": {"agree": 1, "disagree": 0}, "mean_difference": -0.135, "mean_absolute_difference_as_percent_of_the_mean_size": 38.0, "mean_absolute_difference_in_changes_between_members_as_percent_of_their_mean_size": 20.0}, "rev-vdW-DF2 against r²SCAN+rVV10": {"on_each_member's_sign": {"agree": 2, "disagree": 0}, "on_each_pair's_order": {"agree": 1, "disagree": 0}, "mean_difference": 0.01, "mean_absolute_difference_as_percent_of_the_mean_size": 14.1, "mean_absolute_difference_in_changes_between_members_as_percent_of_their_mean_size": 66.7}, "RPBE against r²SCAN+rVV10": {"on_each_member's_sign": {"agree": 2, "disagree": 0}, "on_each_pair's_order": {"agree": 0, "disagree": 1}, "mean_difference": 0.535, "mean_absolute_difference_as_percent_of_the_mean_size": 150.7, "mean_absolute_difference_in_changes_between_members_as_percent_of_their_mean_size": 326.7}}}]}